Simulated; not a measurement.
{"formula": "Y6Cu2In", "space_group": "Immm", "property": "orbital make-up of the electronic states", "method": {"name": "r²SCAN, with Löwdin's projections of the states", "program": "our DFT code", "known_error": "In our tests on 61 crystals, our DFT code and VASP agreed within 0.05 eV on a centre and 1 point on a share nine times in ten, but another choice of orbitals often changes a share by 10 to 60% of itself, and typically moves a centre by 0.1 eV, or by 0.3 for an early metal's d and 0.7 for a metal's p."}, "notes": ["Our DFT code projects the states on free atoms' orbitals, made orthogonal by Löwdin's method, and our own script averages over energy, so counts and shares are approximate.", "A shell's centre is the mean energy of the middle 80% of its filled states, over all its element's atoms, and its marks are the means around their 10% and 90% points. Its count includes its share of the bonds, so a formally empty shell has one too.", "Energies are from the Fermi level, and states are counted down to −12 eV, or −17 for Y 4d, In 5s and In 5p. A shell may have gaps between its marks, so its centre is a mean and needn't be a level. Weight in a distant band can pull a mark far out, and the centre too.", "Densities of states are of both spins, and are converged to about 5%, except beside narrow peaks and in dips. Those at the Fermi level are averaged over about 0.1 eV, so beside a steep edge they take in its tail.", "The rest of the states lies in shells that aren't named, such as most elements' outer s, or in no orbital, as between the atoms. Most metals' empty p shells aren't projected on, so their neighbours' counts and shares take in part of that weight.", "The d shell of Y is wide enough to take in part of the neighbours' states, so its weight in the filled states and at the Fermi level can be too high.", "These states are calculated without spin–orbit coupling, which would split In 5p."], "caution": "The crystal's structure or ground state is in some doubt; see the notes after the results.", "values": {"filled_shells": {"Y 4d": {"electrons_per_atom": 2.0, "centre_eV": -1.34, "lower_mark_eV": -3.8, "upper_mark_eV": -0.2}, "Cu 3d": {"electrons_per_atom": 9.7, "centre_eV": -3.36, "lower_mark_eV": -3.8, "upper_mark_eV": -2.9}, "In 5s": {"electrons_per_atom": 1.2, "centre_eV": -5.72, "lower_mark_eV": -6.4, "upper_mark_eV": -3.3}, "In 5p": {"electrons_per_atom": 2.7, "centre_eV": -1.7, "lower_mark_eV": -3.3, "upper_mark_eV": -0.5}}, "states_at_the_fermi_level_per_eV_per_atom": 0.75, "mean_states_per_eV_per_atom_in_ranges_from_the_fermi_level": {"−1.5 to 0 eV": 0.85, "−0.3 to 0 eV": 0.93, "0 to 0.3 eV": 0.74, "0 to 1.5 eV": 1.15}, "shares_at_the_fermi_level_percent": {"Y 4d": 74, "In 5p": 5, "Cu 3d": 3, "the rest": 18}, "states_at_the_fermi_level_per_eV_per_atom_of_its_element": {"Y 4d": 0.84, "Cu 3d": 0.087, "In 5s": 0.018, "In 5p": 0.33}}, "structure": {"cell": {"a": 9.462, "b": 9.921, "c": 10.245}, "sites": [["Y", "8l", 0, 0.302, 0.2357], ["Y", "8m", 0.1931, 0, 0.1765], ["Y", "8n", 0.2856, 0.3165, 0], ["Cu", "4g", 0, 0.1534, 0], ["Cu", "4i", 0, 0, 0.3814], ["In", "2b", 0, 0.5, 0.5], ["In", "2d", 0.5, 0, 0.5]], "relaxed_in": "r²SCAN", "starting_structure": "a calculated one from the Alexandria database"}, "ground_state": {"method": "r²SCAN", "program": "our DFT code", "energy_above_hull_meV_per_atom": 11, "magnetic_order": "ferromagnetic", "kind_of_order_is_decided_in_this_method": false}, "notes_on_the_results": {"notes": ["Within 1.5 eV of the Fermi level the density of states, per eV and atom and averaged over about 0.1 eV, is highest (1.58) at +0.80 eV. Within 1.5 eV of the Fermi level it is lowest (0.38) at the lower end of that range.", "The remaining notes are on the crystal's structure and ground state.", "DFT often gives a metal weak moments that the real one lacks, so this one's may not be real."]}, "run_times": {"this_property": ["Our DFT code, r²SCAN single point with density of states (18 atoms, 5×5×5 k-mesh, 10×10×10 k-mesh for the density of states, spin-polarised): 2.6 min on 16 vCPUs (AMD EPYC)."]}}